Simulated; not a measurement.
{"formula": "HoNiC2", "space_group": "Amm2", "property": "plasma frequency and Fermi velocity", "method": {"name": "r²SCAN", "program": "Our DFT code and BoltzTraP2 26.3.1", "known_error": "In our tests on 28 metals, its plasma frequencies missed the measured ones by 13% in the median and were mostly too high, most of all in the magnets Fe and FeSn, at 1.7 and 2.6 times the measured."}, "notes": ["BoltzTraP2 interpolated the bands from 640 irreducible k-points. The sums over the Fermi surface are at 300 K, without spin–orbit coupling. The plasma frequency is Drude's, unscreened. All electrons are taken to have one mean free path λ, which isn't calculated. Correlations that make electrons heavier are left out.", "The remaining notes are on the crystal's structure and ground state.", "Ho is calculated as trivalent, with its 4f electrons held in the core, so their moment and levels are left out. Its PAW file is pslibrary's, regenerated with an added f projector that was set by agreement with VASP."], "values": {"plasma_frequency_eV": 3.28, "rms_fermi_velocity_1e5_m_per_s": 4.4, "resistivity_times_mean_free_path_1e-16_ohm_m2": 21.0, "lowest_plasma_frequency_eV": 1.94, "highest_plasma_frequency_eV": 4.69, "resistivity_times_mean_free_path_along_best_axis_1e-16_ohm_m2": 10.1, "resistivity_times_mean_free_path_along_worst_axis_1e-16_ohm_m2": 60.9}, "structure": {"cell": {"a": 3.558, "b": 4.472, "c": 5.96}, "sites": [["Ho", "2a", 0, 0, 0], ["Ni", "2b", 0.5, 0, 0.3906], ["C", "4e", 0.5, 0.153, 0.7001]], "relaxed_in": "r²SCAN", "starting_structure": "a measured one from the Crystallography Open Database"}, "ground_state": {"method": "r²SCAN", "program": "our DFT code", "energy_above_hull_meV_per_atom": 0, "magnetic_order_without_4f_moments": "none"}, "notes_on_the_results": {"notes": ["The plasma frequency is 4.69 eV along a, 2.55 along b and 1.94 along c, with a root mean square of 3.28.", "The resistivity times λ is 10.1 × 10⁻¹⁶ Ω m² along a, 35.8 along b and 60.9 along c, with a harmonic mean of 21.0."]}, "run_times": {"this_property": ["Our DFT code, r²SCAN single point with band energies, 3 runs (4 atoms, 972 k-points): from 13 s (bands at 256 k-points) to 16 s (bands at 640 k-points) on 4 vCPUs (AMD EPYC), summing to 43 s.", "BoltzTraP2, band interpolation and Boltzmann transport, 2 runs (4 atoms, 2 bands): 3 s (256 irreducible k-points) and 3 s (640 irreducible k-points) on 4 vCPUs (AMD EPYC).", "Together these used 3.3 vCPU-minutes."]}}